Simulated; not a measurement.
{"fragment": "H", "formula": "H", "face": "tetragonal MoSi₂(112)", "about": "Part of a network of reactions for the thermal atomic layer deposition of MoSi2 on itself. The slab was cut from the crystal at rev-vdW-DF2's lattice (a = 3.215, c = 7.867 Å), and is 8.3 Å thick, with its lowest 57% of atoms held and Si outermost. In rev-vdW-DF2 it had the lowest surface energy of 19 endings of 9 low-index faces that aren't polar, each in its smallest cell, at chemical potentials midway between those of the film's equilibria with its two neighbouring solids. In rev-vdW-DF2's tests of this slab with Cl, CO and an adatom, a finer k-mesh than the energies' moved an energy of adsorption by up to 0.02 eV (1.8%), a wider cell (where the site was the same) by 0.03 eV (2.3%), and more held layers by 0.09 eV (7.4%), where the percentages are of those energies' mean size. Its outer atoms shift off their symmetric places, in patterns that lie within 0.02 eV a cell of one another. The film is taken to be this form of the crystal, though it may grow in another, or be amorphous.", "method": "Plane-wave PAW DFT. rev-vdW-DF2 made the structures and vibrations, from starts that learned potentials proposed, and r²SCAN+rVV10, optB88-vdW and RPBE are single points on those structures. optB88-vdW is close kin to rev-vdW-DF2, so their agreement shows little, and RPBE has no dispersion, so it binds large fragments too weakly. A star marks what is adsorbed. Each fragment is alone in its cell on a clean face, where a film that grows is crowded and rough. Energies are electronic, with no zero-point energy unless they say so. The slab is Mo24Si60, with its lowest 48 atoms held, in a cell of 1.24 nm² by 22.5 Å, with a dipole correction. Its k-mesh is 2×2 shifted for structures and 3×3 for energies, which are extrapolated from a Gaussian smearing of 0.2 eV. Each energy had a search for lower electronic states. rev-vdW-DF2's also tested for a magnet, and the other methods have spin only where it found one. Free molecules and solids were relaxed in rev-vdW-DF2 too, in cells and meshes of their own, and each method has one cutoff for them and the slab. Atoms count as bonded within 1.22 times the sum of their covalent radii plus 0.1 Å, and hollows of different stacking aren't told apart. Wavenumbers are with the slab held still, so by the reduced mass the stretch of a bond to one of its atoms is too low, by up to about half where that atom is much the lighter.", "search": "The learned potential PET-MAD relaxed 32 starts, which were made by docking it at random sites. Another learned potential relaxed 48 more starts. DFT relaxed 3 of the proposed structures.", "known_errors": ["Against 9 binding energies of H, O and small molecules on Ru, Rh and Ir, derived from measurements, the mean absolute error was 0.33 eV (29% of the mean size) in rev-vdW-DF2, 0.49 (43%) in r²SCAN+rVV10, 0.33 (29%) in optB88-vdW and 0.29 (25%) in RPBE. In rev-vdW-DF2, all of them were too strong. RPBE's error is mostly that of NH₃ and two alkanes, which it binds too weakly or not at all. In rev-vdW-DF2, 7 differences between them of over 0.2 eV (0.61 on average) were 25% off, and 100% had the right sign. So rev-vdW-DF2 missed our pass mark (0.2 eV and 25%, with differences under 50% off and 85% right in sign). Trends between faces are barely tested. No measured case had a halogen, a precursor or a large ligand, or was on Mo or a compound.", "A random 75 early fragments were searched again, about three times as hard and from another seed. In rev-vdW-DF2 that found a state over 0.1 eV lower (3% of a mean formation energy) in 6 of them, by at most 0.8 eV. The larger ones among them had had about 50 to 65 starts on PET-MAD, where later ones have 112."], "formation_energy_eV": {"reaction": "0.5 H2(g) → H*", "rev-vdW-DF2": -0.52, "r²SCAN+rVV10": -0.62, "optB88-vdW": -0.54, "RPBE": -0.47, "range": "0.15 eV, 28% of their mean size (0.10 eV without RPBE)", "signs": "agree"}, "in_rev-vdW-DF2": {"bonded": "H to 1 Si", "bonds_to_the_slab_Å": {"H1–Si(s)": [1.51]}, "bader_charge_e": -0.62, "work_function_eV": {"clean": 4.58, "with_it": 4.61}, "largest_move_of_a_slab_atom_Å": 0.15, "wavenumbers_cm-1": "502 569 2010", "poses_and_their_eV_above_it_on_the_structures_mesh": [["H to 1 Si", 0.0], ["H to 1 Si", 0.57], ["H to 1 Mo and 1 Si", 0.66]], "structure_Å": "H1 0.00 0.00 1.65; Si(s) 0.07 -0.02 0.15"}, "run_times": ["a search for a fragment's poses with the learned potential PET-MAD (85 atoms): 53 s on 16 vCPUs (AMD EPYC).", "relaxations with a learned potential, and not DFT (85 atoms): 4 s on one shared H100.", "rev-vdW-DF2 relaxation of a slab, 4 runs (84 to 85 atoms): 23 to 63 s each on 16 vCPUs (AMD EPYC).", "rev-vdW-DF2 single point on a slab, with a search for lower electronic states, 3 runs (84 to 85 atoms): 14 to 283 s each on 16 vCPUs (AMD EPYC, Intel Xeon).", "r²SCAN+rVV10 single point on a slab, with a search for lower electronic states, 2 runs (84 to 85 atoms): 67 to 129 s each on 16 vCPUs (AMD EPYC, Intel Xeon).", "optB88-vdW single point on a slab, with a search for lower electronic states, 2 runs (84 to 85 atoms): 31 to 36 s each on 16 vCPUs (AMD EPYC).", "RPBE single point on a slab, with a search for lower electronic states, 2 runs (84 to 85 atoms): 15 to 21 s each on 16 vCPUs (AMD EPYC).", "rev-vdW-DF2 force constants of an adsorbate by finite differences in the DFT code (85 atoms): 64 s on 16 vCPUs (AMD EPYC)."]}